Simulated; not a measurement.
{"formula": "TiVF6", "space_group": "R-3", "property": "refractive index and optical absorption", "method": {"name": "r²SCAN+U by independent particles, moved to HSE06's gap, without excitons, local fields, phonons or spin–orbit coupling", "program": "dft", "known_error": "We have no test on magnets, and in our tests on 54 other crystals with direct gaps over 1.2 eV, it missed the refractive index measured below the gap by 3% on average."}, "notes": ["In a magnet one shift for all transitions is crude, and those within an ion's own shell, which colour many such crystals, are missing.", "HSE06 can hold up moments and open a false gap in a compound that is really a metal, as many with one d electron or a mixed valence are.", "The onsets share the error of HSE06's gap. In our tests on 44 magnetic insulators of 3d metals, HSE06 missed the measured gap, mostly an edge of absorption, by 0.7 eV on average, and was usually too wide.", "Coordinates of k are in the reciprocal axes of the conventional cell.", "The remaining notes are on the crystal's structure and ground state.", "In our tests on five chlorides and bromides, the gap in r²SCAN with a U was up to 1.5 eV too narrow. We have tested no fluoride, whose gap may be several eV too narrow.", "r²SCAN+U can choose the wrong magnetic order, or give one to a crystal that really has none."], "caution": "Some of these results are doubtful; see the notes after them.", "structure": {"cell": {"a": 5.308, "c": 13.62}, "sites": [["Ti", "3a", 0, 0, 0], ["V", "3b", 0, 0, 0.5], ["F", "18f", 0.0127, 0.421, 0.7468]], "relaxed_in": "r²SCAN+U (U = 1.4 eV on Ti and 1 eV on V)", "starting_structure": "a calculated one from the Alexandria database"}, "values": {"refractive_index_at_long_wavelengths": 2.28, "electronic_permittivity": 5.22, "refractive_index_at_589_nm": 0.05, "birefringence_at_long_wavelengths": 0.059, "birefringence_at_589_nm": 0.001, "abbe_number": null, "onset_of_direct_absorption_at_1_per_μm_eV": 1.38, "onset_above_band_gap_eV": 0.01, "onset_of_direct_absorption_at_10_per_μm_eV": 1.41, "direct_absorption_at_589_nm_per_μm": null, "efficiency_of_an_ideal_solar_cell_0.5_μm_thick_by_direct_absorption_percent": 22.0}, "ground_state": {"method": "r²SCAN+U", "program": "dft", "energy_above_hull_meV_per_atom": 0, "magnetic_order": "ferromagnetic"}, "notes_on_the_results": {"notes": ["Every transition is moved up by 0.62 eV, which makes the least direct gap 1.38 eV, as in HSE06. That is also its band gap, to within 0.02 eV.", "The transition across r²SCAN+U's least direct gap, at the zone-boundary point k = (0, 0, 1.5), is weak: its Kane energy 2|p|²/m is 0.31 eV, as a mean over polarisations (0.18 across c and 0.57 along c). That is summed over the 3 transitions within about 0.03 eV of the lowest. No transition at that point up to 3.0 eV higher has a mean Kane energy of 1 eV. But absorption is strong just above that gap, so the transition across the least direct gap doesn't describe the edge.", "Up to 8 eV, the mean ε₂, smoothed by 0.1 eV, has peaks of 20 at 1.5 eV, 0.47 at 4.0 eV and 3.3 at 7.2 eV.", "Light of 589 nm lies above the direct gap, so the index there is the real part of a complex one, which we haven't tested and which can change fast with the wavelength. The mean index rises by 0.4757 from 656 to 486 nm, for an Abbe number of -2.0, which doesn't count, since the crystal absorbs at or near those wavelengths.", "The mean indices, the absorption, its onsets and the efficiency are from n and k averaged over the three principal polarisations, whose permittivities are the eigenvalues of the complex tensor. The electronic permittivity is the mean of those eigenvalues in the static limit, and so needn't be the mean index squared. At 589 nm the three polarisations have indices of 0.05, 0.05 and 0.05, and coefficients 4πk/λ of 28, 25 and 25 per μm. Where the polarisations differ much, a real film or powder can be far from their mean, depending on its grains' size and orientation. For the first polarisation, ε₁ is negative, and a flat face would reflect 93% of the light, so the coefficient says how fast light dies away inside the crystal, and not how much of a beam is absorbed. For the second and third polarisations, ε₁ is negative, and a flat face would reflect 91% of the light, so the coefficient says how fast light dies away inside the crystal, and not how much of a beam is absorbed. No mean absorption is given at that wavelength, since at least one polarisation both absorbs and has a negative ε₁, with a reflectance of over 90%, so its coefficient is no fair measure of its absorption. Strong transitions at lower photon energies push at least one polarisation's ε₁ near or below zero there. Local fields and those transitions' lifetimes would move and weaken that resonance, so the values at this wavelength are only rough.", "Sunlight (AM1.5G) offers 34.1 mA/cm² above the band gap of 1.37 eV, of which a film 500 nm thick on a mirror, with no reflection at its front, absorbs 22.5. With only the radiative loss of a perfect absorber with that gap, a film's efficiency would be 22.0%.", "At photon energies where a polarisation has a negative ε₁ and an ε₂ under 0.05, it reflects light and hardly absorbs it, so its k counts as zero in the absorption, the onsets and the efficiency. That holds for a uniform film, and for these smeared lines, which have no far tails. Lines with tails could absorb much of that light, and so could a film of very fine grains, unless all three ε₁ are negative. Counting that k would raise the efficiency from 22.0 to 25.5%."]}, "run_times": {"this_property": ["HSE06 single point with band energies (8 atoms, 4×4×4 k-mesh, bands at 1 k-point, spin-polarised): 21 s on 16 vCPUs (AMD EPYC).", "r²SCAN+U single point with independent-particle optics, 2 runs (8 atoms, 8×8×8 k-mesh, spin-polarised): 20 s (1 k-point for the optics, 21 empty bands) and 3.2 min (35 empty bands, k·p interpolation between the k-points) on 16 vCPUs (AMD EPYC).", "Together these used 63 vCPU-minutes."]}}